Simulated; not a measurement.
{"formula": "ScTaS4", "space_group": "P2/m", "property": "electronic permittivity and Born charges", "method": {"name": "HSE06 perturbation theory, with the ions held, on the structure from r²SCAN+rVV10", "program": "dft", "known_error": "In our tests of HSE06 on 19 crystals without moments, the electronic permittivity was typically 2% from the measured one, and at worst 35% too low."}, "notes": ["The indices and the reflectance, at normal incidence, hold well below the gap and above the vibrations, and the polarisability is by Clausius and Mossotti's relation. A single permittivity is a mean over directions, and the single index and the reflectance follow from the mean electronic permittivity. The principal indices are listed lowest first, and the birefringence is their spread.", "Tensors have x along a and y in the plane of a and b, and a Born tensor is that of the atom at its site's listed position, with a row for each direction of the field. An element's sites are numbered in the structure's order.", "The values leave out spin–orbit coupling."], "caution": "Some of these results are doubtful; see the notes after them.", "values": {"electronic_permittivity": 8.99, "refractive_index": 3.0, "principal_refractive_indices": [2.403, 3.048, 3.449], "birefringence": 1.046, "reflectance_below_the_gap": 0.25, "electronic_polarisability_Å3_per_formula_unit": 22.1, "electronic_permittivity_tensor": [[9.28, 0, 0.15], [0, 11.9, 0], [0.15, 0, 5.78]], "born_charges_e": [{"site": "Sc", "mean": 3.44, "tensor": [[5.63, 0, -1.22], [0, 3.73, 0], [-0.28, 0, 0.97]]}, {"site": "Ta", "mean": 7.19, "tensor": [[7.16, 0, 1.39], [0, 11.03, 0], [0.59, 0, 3.37]]}, {"site": "S1", "mean": -2.88, "tensor": [[-2.42, 0, 0.1], [0, -5.16, 0], [0.38, 0, -1.05]]}, {"site": "S2", "mean": -2.44, "tensor": [[-3.98, 0, -0.18], [0, -2.22, 0], [-0.53, 0, -1.12]]}]}, "structure": {"cell": {"a": 6.214, "b": 3.538, "c": 5.781, "beta": 90.02}, "sites": [["Sc", "1a", 0, 0, 0], ["Ta", "1e", 0.5, 0.5, 0], ["S", "2m", 0.3451, 0, 0.2476], ["S", "2n", 0.1837, 0.5, 0.755]], "relaxed_in": "r²SCAN+rVV10", "starting_structure": "a calculated one from the Alexandria database"}, "ground_state": {"method": "r²SCAN+rVV10", "program": "dft", "energy_above_hull_meV_per_atom": 18, "magnetic_order": "none"}, "notes_on_the_results": {"notes": ["The DFT code puts the error of ε∞ from its k-points at 0.38, or 4.2% of its mean, which is within the 5% that we allow.", "Light that passes straight through the layers has indices of 3.046 and 3.449, which differ by 0.403.", "Where the gap without exact exchange is narrow or closed, as it is here, HSE06's electronic permittivity can be far off.", "The structure's stability wasn't tested in HSE06. In r²SCAN+rVV10 a vibration at Γ is imaginary, at 116i cm⁻¹.", "The remaining notes are on the crystal's structure and ground state.", "In r²SCAN+rVV10, a gap as narrow as this crystal's is often half the real one, or less."]}, "run_times": {"this_property": ["HSE06 single point (6 atoms, 60 k-points): 8 s on 16 vCPUs (AMD EPYC).", "HSE06 DFPT permittivity and Born charges with their ground state (6 atoms, 60 k-points, 1,600-point k-mesh for the field's response in a reduced basis, 16-point k-mesh for the exact exchange in that response): 9.8 min on 32 vCPUs (AMD EPYC).", "Together these used 5.3 vCPU-hours."]}}